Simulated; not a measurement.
{"formula": "CaCoSi2O6", "space_group": "C2/c", "property": "relaxed structure and formation energy", "method": {"name": "r²SCAN+U (U = 2.3 eV on Co)", "program": "dft", "known_error": "On oxides and halides with a U in our tests, it missed measured formation enthalpies by 0.03 eV per atom and volumes by 1% on average. Its competing phases and elements may have used any of our builds. Put on one zero, their energies agreed within 0.13 meV per atom in nine of ten, but about one magnetic run in fifty ended in another state."}, "notes": ["A learned potential took the relaxation's first steps, and DFT finished it. No distortion of lower symmetry was looked for, except any that an order of spins or orbitals brings, so the crystal may be unstable against one.", "The hull is built from a list of measured and predicted phases of these elements, in the same method. Most of those were relaxed by a learned potential and then loosely by DFT, which in a few left the potential's cell as it was.", "The energies of the metals with a U, and of O₂, F₂ and Cl₂, each have a shift that is fitted to measured formation enthalpies.", "A label such as O1 counts that element's sites, in the structure's order.", "The formation energy is relative to fcc Ca, Co's fitted energy, diamond Si and O₂'s fitted energy.", "Our list of phases has no other structure of this formula, so none was compared.", "Its gap is called direct or indirect in the zone of the magnetic cell, which is twice as large as the crystal's primitive cell and folds its bands.", "In our tests on oxides, the gap in r²SCAN with a U missed measured ones by 0.5 eV on average, and was about as often too wide as too narrow.", "r²SCAN+U can choose the wrong magnetic order, or give one to a crystal that really has none."], "caution": "Some of these results are doubtful; see the notes after them.", "structure": {"cell": {"a": 9.813, "b": 8.951, "c": 5.262, "beta": 105.63}, "sites": [["Ca", "4e", 0, 0.2017, 0.25], ["Co", "4e", 0, 0.5928, 0.25], ["Si", "8f", 0.2129, 0.0927, 0.768], ["O", "8f", 0.1173, 0.4107, 0.1469], ["O", "8f", 0.1388, 0.249, 0.6766], ["O", "8f", 0.1497, 0.0186, 0.004]], "relaxed_in": "r²SCAN+U (U = 2.3 eV on Co)", "before_relaxation": {"source": "a measured one from the Crystallography Open Database", "space_group": "C2/c", "cell": {"a": 9.806, "b": 8.95, "c": 5.243, "beta": 105.45}, "sites": [["Ca", "4e", 0, 0.2009, 0.25], ["Co", "4e", 0, 0.5925, 0.25], ["Si", "8f", 0.2127, 0.0926, 0.7692], ["O", "8f", 0.1176, 0.4119, 0.1473], ["O", "8f", 0.1387, 0.2487, 0.6778], ["O", "8f", 0.1492, 0.0192, 0.0061]]}}, "values": {"formation_energy_eV_per_atom": -2.886, "energy_above_hull_meV_per_atom": 0, "band_gap_eV": 3.65, "gap_is_direct": false, "least_direct_gap_eV": 3.67, "density_g_per_cm3": 3.75, "volume_Å3_per_atom": 11.13, "magnetic_order": "antiferromagnetic", "kind_of_order_is_decided_in_this_method": true, "net_moment_μB_per_formula_unit": 0.0, "dimensions_of_bonding": 3, "is_polar": false, "nearest_neighbours_Å": {"Si–O": 1.59, "Co–O": 2.07, "Ca–O": 2.33}, "neighbours": {"Ca": "8 O at 2.33 to 2.75 Å", "Co": "6 O (2 at 2.07, 2 at 2.10 and 2 at 2.15 Å) [CoO₆ octahedron, angles 81 to 94°]", "Si": "4 O at 1.59 to 1.69 Å [SiO₄ tetrahedron, angles 104 to 117°]", "O1": "1 Si at 1.60 Å, 2 Co at 2.10 and 2.15 Å and 1 Ca at 2.34 Å", "O2": "1 Si at 1.59 Å, 1 Co at 2.07 Å (Si–O–Co 145°) and 1 Ca at 2.33 Å", "O3": "2 Si at 1.67 and 1.69 Å (136° apart) and 2 Ca at 2.60 and 2.75 Å"}, "shortest_distances_of_other_pairs_Å": {"Ca–Si": 3.11, "Si–Si": 3.11, "Co–Co": 3.11, "Ca–Co": 3.21, "Co–Si": 3.24}, "lowest_mixture_of_other_formulas": [{"formula": "CaSiO3", "space_group": "P-1", "share_of_atoms": 0.5, "formation_energy_eV_per_atom": -3.365, "structure_is_from": "the Materials Project"}, {"formula": "Co2SiO4", "space_group": "Pnma", "share_of_atoms": 0.35, "formation_energy_eV_per_atom": -2.073}, {"formula": "SiO2", "space_group": "P3_221", "share_of_atoms": 0.15, "formation_energy_eV_per_atom": -3.12, "structure_is_from": "the Materials Project"}], "energy_above_that_mixture_meV_per_atom": -9}, "measured": ["Measured at an unlisted temperature: a = 9.806 Å, b = 8.950 Å, c = 5.243 Å and β = 105.45° (Ghose et al., American Mineralogist 72, 375, 1987; COD 9001052). The relaxed volume is 0.4% larger. In the measured cell, the relaxed fractional coordinates put every atom within 0.02 Å of its measured place.", "The measured magnetic order is antiferromagnetic (quoted by Henderson et al., 2012).", "The measured ordered moment of its Co atoms is 3.3 ± 0.15 μB, by neutron diffraction, on a powder (quoted by Redhammer et al., Journal of Solid State Chemistry, 2008).", "A real order can be non-collinear, or repeat over a longer distance than any of the few arrangements that are calculated.", "An ordered moment that is measured by neutrons includes the orbital part, and in an antiferromagnet is lowered by zero-point fluctuations of the spins, while a calculated one is the spin within a sphere.", "Measured: volume 11.09 Å³/atom (diffraction)."], "notes_on_the_results": {"notes": ["Through its 8 O, Ca shares edges with 2 Ca, 3 Co and 4 Si, and corners with 4 Si. Through its 6 O, Co shares edges with 3 Ca and 2 Co, and corners with 6 Si. Through its 4 O, Si shares edges with 2 Ca, and corners with 2 Ca, 3 Co and 2 Si (Si–O–Si 136°).", "The relaxed crystal is itself among the listed phases, one from the Materials Project, and the Materials Project or the COD lists a sample in its space group.", "Occupations of the d shells' natural orbitals, out of 1 for each spin, with U = 2.3 eV on Co: Co, majority 1.00 × 4, 0.99 and minority 1.00, 0.99, 0.11, 0.10, 0.03.", "The electrons with a U may settle in several states, and this is the lowest that a search found in this cell."]}, "run_times": {"relaxation_and_ground_state": ["r²SCAN+U single point, 9 runs (20 atoms): from 10 s to 34 s (both of those: 45 k-points, spin-polarised, light settings) on 4 vCPUs (AMD EPYC), summing to 3.1 min.", "r²SCAN+U single point, 13 runs (spin-polarised): from 6 s (20 atoms, 64 k-points, light settings) to 25 s (40 atoms, 84 k-points) on 16 vCPUs (AMD EPYC), summing to 2.3 min.", "r²SCAN+U search for the lowest filling of the orbitals, 2 runs (spin-polarised, light settings): 20 s (40 atoms, 6 k-points) and 79 s (20 atoms, 12 k-points) on 4 vCPUs (AMD EPYC).", "r²SCAN+U relaxation (20 atoms, 45 k-points, spin-polarised, 6 steps): 19 s on 16 vCPUs (AMD EPYC).", "r²SCAN+U single point with band energies, 2 runs (40 atoms, 84 k-points, spin-polarised): 35 s (bands at 21 k-points) and 60 s (bands at 67 k-points) on 16 vCPUs (AMD EPYC).", "Together these used 87 vCPU-minutes."]}}